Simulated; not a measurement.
{"formula": "La2CuSi2", "space_group": "C2/m", "property": "a calculation that gave no result", "of": {"calculation": "the spins' linear response", "settings": {"transition": "Curie", "functional": "r2SCAN"}}, "method": {"name": "the spins' linear response, for the crystal as relaxed in r²SCAN", "program": "dft"}, "caution": "The crystal's structure or ground state is in some doubt; see the notes after the results.", "structure": {"cell": {"a": 11.249, "b": 4.282, "c": 10.83, "beta": 117.97}, "sites": [["La", "4i", 0.1158, 0, 0.4135], ["La", "4i", 0.2867, 0, 0.8517], ["Cu", "4i", 0.4511, 0, 0.1872], ["Si", "4i", 0.0349, 0, 0.9113], ["Si", "4i", 0.4014, 0, 0.3841]], "relaxed_in": "r²SCAN", "starting_structure": "a calculated one from the Alexandria database"}, "ground_state": {"method": "r²SCAN", "program": "dft", "energy_above_hull_meV_per_atom": 30, "magnetic_order": "ferromagnetic", "kind_of_order_is_decided_in_this_method": false}, "notes_on_the_results": {"notes": ["The calculation in r²SCAN gave no ordering temperature. The response couldn't be completed, as happens where a moment dies on the finer mesh or the state is unstable, so there are no values.", "The remaining notes are on the crystal's structure and ground state.", "The magnetic order is undecided, since the lowest states are too close to rank with confidence. DFT often gives a metal weak moments that the real one lacks, so this one's may not be real."]}, "run_times": {"this_calculation": ["r²SCAN single point (10 atoms, 100 k-points, spin-polarised, light settings): 25 s on 4 vCPUs (AMD EPYC).", "r²SCAN single point with exchange couplings, stopped by an error (10 atoms, 540 k-points, spin-polarised): 2.0 min on 16 vCPUs (AMD EPYC).", "Together these used 34 vCPU-minutes."]}}